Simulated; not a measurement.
{"reaction": "Ni(PMe3)4 → Ni(PMe3)3 + PMe3", "what": "Loss of PMe3 from tetrakis(trimethylphosphine)nickel as a neutral molecule, in the gas", "ligands": {"PMe3": "trimethylphosphine"}, "about": "Each species is calculated as one uncharged molecule in vacuum, in its lowest form found, whatever its form in a real solid, liquid or vapour. Molecules are chosen to fill series, and some have never been made.", "series": ["Loss of PMe3 from M(PMe3)4 as a neutral molecule, in the gas", "Loss of L from NiL4 as a neutral molecule, in the gas", "Loss of PMe3 from Ni(PMe3)ₙ as a neutral molecule, in the gas"], "method": {"program": "The DFT code, in Gaussian basis sets, with all electrons and scalar relativity (X2C).", "structures": "Shapes, conformers and spins were searched with the learned potential OrbMol-v2. The lowest few of each spin were then relaxed in PBE0-D3(BJ), which also gave the harmonic vibrations. That used x2c-TZVPPall on C and H, and the energies' basis on other atoms.", "energies": "Single points on those structures, each with a search for lower electronic states, in x2c-TZVPPall (quadruple zeta from K on) with added diffuse functions, and with no counterpoise correction. Open shells are unrestricted, and so is a singlet where that lowers it. Each species has the spin that is lowest in ωB97M-V, which is the main method. ωB97M(2) is a double hybrid.", "thermal_terms": "An ideal gas at 1 bar, of rigid rotors with PBE0-D3(BJ)'s unscaled harmonic vibrations. The entropy of modes under about 100 cm⁻¹ is damped by Grimme's formula. Only one conformer counts, so entropies and free energies of floppy molecules are rough. All the methods share these terms, and the spin–orbit shift.", "charges_and_bond_orders": "Intrinsic charges and spin populations come from the DFT code's own form of intrinsic atomic orbitals, and bond orders are Wiberg–Mayer indices in similar orbitals.", "spin_orbit_coupling": "Only degenerate radicals' first-order lowering is counted, from their PBE0 orbitals, or for a free atom from the DFT code's built-in PBE atom."}, "check_against_measurements": "On 25 measured binding enthalpies of neutral ligands (mostly CO on transition metals, and amines and ethers on group 13), ωB97M-V is off by a mean of 13 kJ/mol (12%), and misses the marks that were set beforehand. Its changes between like molecules are 52% off, and 23 of the 27 clear ones have the right sign. The other methods' mean errors are PBE0-D3(BJ) 14% (a miss), r²SCAN-D4 17% (a miss), ωB97M(2) 27% (a miss), CCSD(T) 9.9% on 18. CCSD(T)'s leaves out 2 cases with a free Cu atom or opposed spins, withheld by a rule made after this check showed that such values can be far off.", "check_of_the_search": "Of 139 random reactions that were searched again, with 2.5 times the effort and other random starts, 0 of 263 species and 2 of 32 saddles came out over 4 kJ/mol lower. The largest fall in a barrier was 41 kJ/mol (13%). The reaction enthalpies moved by a mean of 0.1 kJ/mol (0.04%). That leaves out 1 whose repeat hadn't ended.", "products_less_reactants": {"enthalpy_at_298_K_kJ_per_mol": {"ωB97M-V": 137.7, "PBE0-D3(BJ)": 148.7, "r²SCAN-D4": 155.7, "ωB97M(2)": 183.4}, "agreement": "The 4 values agree on its sign. They span 46 kJ/mol, or 33% of ωB97M-V's.", "its_parts_kJ_per_mol": {"ωB97M-V electronic energy": 143.4, "spin–orbit shift": 0.0, "PBE0-D3(BJ) zero-point energy": -6.9, "heating to 298 K": 1.2}, "PBE0-D3(BJ)_entropy_at_298_K_J_per_mol_K": 231, "ωB97M-V_Gibbs_energy_at_1_bar_kJ_per_mol": {"298 K": 69, "500 K": 21, "700 K": -25}, "D3(BJ)_dispersion's_part_of_PBE0's_value_kJ_per_mol": 52.1}, "the_broken_bond_in_PBE0-D3(BJ)": {"ligand": "PMe3", "distances_Å": {"Ni–P": 2.123}, "bond_order": 0.44, "relaxed_force_constant_N_per_m": 166, "ligand's_intrinsic_charge_e": -0.04, "ligand's_Bader_charge_e": 0.04, "electronic_energy_to_part_the_unrelaxed_fragments_kJ_per_mol": 194, "their_relaxation_afterwards_kJ_per_mol": {"the rest": -40, "the ligand": 0}}, "repeat_with_ωB97M-V's_structures": {"reaction": {"enthalpy_at_298_K_kJ_per_mol": {"ωB97M-V": 138.6, "PBE0-D3(BJ)": 150.0, "r²SCAN-D4": 157.0, "ωB97M(2)": 184.0}, "change_from_the_first_kJ_per_mol": {"ωB97M-V electronic energy": -0.2, "zero-point energy": 1.1}}}, "ceilings_on_the_rate": {"method": "A rough ceiling, as no path was searched: the equilibrium constant, times the rate at which the two products would rejoin if every collision of hard spheres 5 Å across did so, and at most kT/h. A barrier to rejoining, a change of spin or the need to line up makes the real rate lower, perhaps by powers of ten. It's the forward rate alone, in the high-pressure limit, so a small molecule at a reactor's pressure can be far slower, and a surface far faster. The rates aren't checked against measurements, and an error of 10 kJ/mol changes one 8-fold at 300 °C. The methods share their entropies, whose error can be tenfold too, and isn't in the spread.", "200 °C": {"log10_of_the_rate_per_s": {"ωB97M-V": 6.6, "PBE0-D3(BJ)": 5.4, "r²SCAN-D4": 4.7, "ωB97M(2)": 1.6}, "spread_across_methods_in_powers_of_ten": 5.0, "in_ωB97M-V": {"set_by": "the products' parting", "ΔH_kJ_per_mol": 135, "log10_of_the_prefactor_of_exp(−ΔH/RT)_per_s": 21.6}}, "300 °C": {"log10_of_the_rate_per_s": {"ωB97M-V": 9.3, "PBE0-D3(BJ)": 8.3, "r²SCAN-D4": 7.6, "ωB97M(2)": 5.1}, "spread_across_methods_in_powers_of_ten": 4.2, "in_ωB97M-V": {"set_by": "the products' parting", "ΔH_kJ_per_mol": 134, "log10_of_the_prefactor_of_exp(−ΔH/RT)_per_s": 21.5}}, "400 °C": {"log10_of_the_rate_per_s": {"ωB97M-V": 11.1, "PBE0-D3(BJ)": 10.3, "r²SCAN-D4": 9.7, "ωB97M(2)": 7.6}, "spread_across_methods_in_powers_of_ten": 3.5, "in_ωB97M-V": {"set_by": "the products' parting", "ΔH_kJ_per_mol": 132, "log10_of_the_prefactor_of_exp(−ΔH/RT)_per_s": 21.4}}}, "species": [{"species": "Ni(PMe3)4", "name": "tetrakis(trimethylphosphine)nickel", "formula": "C12H36NiP4", "spin": "singlet", "starts_relaxed": {"by the learned potential": 32, "by DFT, until clearly higher": 2}, "in_PBE0-D3(BJ)": {"bonds_to_the_centre": [{"ligand": "PMe3", "count": 4, "distances_Å": {"Ni–P": 2.122}, "bond_order": 0.44, "relaxed_force_constant_N_per_m": 166, "ligand's_intrinsic_charge_e": -0.04}], "angles_degrees": {"P–Ni–P": [109, 110]}, "centre's_charge_e": {"intrinsic": 0.15, "Bader": -0.15}, "dipole_moment_D": 0.0, "highest_filled_level_eV": -4.52, "orbital_gap_eV": 4.2, "zero_point_energy_kJ_per_mol": 1200.1, "entropy_at_298_K_J_per_mol_K": 764, "strongest_harmonic_infrared_bands_[cm⁻¹,km/mol]": [[371, 161], [668, 135], [943, 754], [3034, 448], [3124, 324]], "atoms_Å": "Ni 0.000 0.000 0.000; C -0.572 2.472 -2.278; P -0.399 0.666 -1.975; C -1.934 0.089 -2.808; C 0.812 0.269 -3.301; H -1.406 2.855 -1.687; H -0.747 2.704 -3.332; H 0.334 2.979 -1.943; H -2.796 0.359 -2.198; H -1.910 -0.999 -2.888; H -2.052 0.515 -3.808; H 1.776 0.716 -3.051; H 0.950 -0.812 -3.348; H 0.494 0.635 -4.281; C -3.026 1.261 0.943; P -1.248 1.043 1.363; C -0.838 2.788 1.779; C -1.438 0.381 3.069; H -3.108 1.827 0.013; H -3.478 0.282 0.778; H -3.579 1.786 1.727; H -0.805 3.376 0.861; H 0.153 2.824 2.233; H -1.561 3.234 2.467; H -2.079 1.010 3.692; H -1.867 -0.621 3.018; H -0.454 0.298 3.532; C 2.555 0.309 2.238; P 2.035 0.375 0.475; C 2.764 2.003 0.024; C 3.325 -0.722 -0.243; H 2.302 -0.669 2.649; H 2.001 1.061 2.803; H 3.626 0.488 2.365; H 2.710 2.132 -1.058; H 2.176 2.798 0.484; H 3.806 2.096 0.341; H 3.243 -0.707 -1.331; H 4.336 -0.423 0.046; H 3.149 -1.746 0.089; C 0.274 -3.010 1.576; P -0.390 -2.082 0.134; C 0.210 -3.181 -1.214; C -2.137 -2.651 0.208; H -0.095 -2.554 2.496; H -0.008 -4.067 1.559; H 1.362 -2.934 1.580; H 1.289 -3.061 -1.320; H -0.252 -2.880 -2.155; H -0.019 -4.234 -1.027; H -2.220 -3.741 0.248; H -2.672 -2.283 -0.669; H -2.615 -2.227 1.092"}}, {"species": "Ni(PMe3)3", "name": "tris(trimethylphosphine)nickel", "formula": "C9H27NiP3", "spin": "singlet", "starts_relaxed": {"by the learned potential": 32, "by DFT, until clearly higher": 2}, "in_PBE0-D3(BJ)": {"bonds_to_the_centre": [{"ligand": "PMe3", "count": 3, "distances_Å": {"Ni–P": 2.112}, "bond_order": 0.51, "relaxed_force_constant_N_per_m": 171, "ligand's_intrinsic_charge_e": 0.01}], "angles_degrees": {"P–Ni–P": [117, 119, 124]}, "centre's_charge_e": {"intrinsic": -0.01, "Bader": -0.11}, "dipole_moment_D": 0.27, "highest_filled_level_eV": -4.37, "orbital_gap_eV": 3.91, "zero_point_energy_kJ_per_mol": 897.8, "entropy_at_298_K_J_per_mol_K": 680, "strongest_harmonic_infrared_bands_[cm⁻¹,km/mol]": [[377, 163], [666, 128], [945, 622], [3034, 313], [3125, 214]], "atoms_Å": "Ni 0.000 0.000 0.000; C 2.957 -1.640 -0.100; P 1.978 -0.294 0.678; C 2.357 -0.642 2.445; C 3.108 1.128 0.404; H 2.996 -1.477 -1.178; H 2.461 -2.596 0.076; H 3.974 -1.688 0.297; H 1.854 -1.564 2.741; H 1.958 0.166 3.059; H 3.429 -0.743 2.633; H 2.716 2.007 0.917; H 3.151 1.351 -0.663; H 4.117 0.921 0.771; C -2.817 1.551 1.039; P -1.687 0.119 1.263; C -1.523 0.165 3.095; C -2.884 -1.264 1.102; H -3.186 1.559 0.013; H -3.666 1.516 1.727; H -2.264 2.477 1.205; H -2.491 0.207 3.603; H -0.982 -0.723 3.425; H -0.933 1.038 3.377; H -3.233 -1.320 0.070; H -2.385 -2.204 1.340; H -3.742 -1.138 1.768; C 0.864 -0.261 -3.331; P -0.331 0.317 -2.057; C -1.884 -0.276 -2.844; C -0.413 2.097 -2.499; H 1.845 0.165 -3.115; H 0.566 0.021 -4.345; H 0.952 -1.347 -3.275; H -2.737 0.149 -2.313; H -1.945 -0.003 -3.901; H -1.942 -1.362 -2.755; H 0.524 2.582 -2.223; H -0.589 2.240 -3.569; H -1.217 2.573 -1.936"}}, {"species": "PMe3", "name": "trimethylphosphine", "formula": "C3H9P", "smiles": "CP(C)C", "spin": "singlet"}], "run_times": ["search over shapes, conformers and spins, with the learned potential OrbMol-v2, 3 runs (13 to 53 atoms): 17 to 388 s each on 4 vCPUs (AMD EPYC, Intel Xeon).", "PBE0-D3(BJ) relaxations and vibrations, in the DFT code (53 atoms): 823 s on 32 vCPUs (AMD EPYC).", "single points in four functionals, with PBE0's charges and bond orders, in the DFT code, 2 runs (53 atoms): 423 to 918 s each on 32 vCPUs (AMD EPYC, Intel Xeon).", "PBE0-D3(BJ) relaxations and vibrations, in the DFT code (40 atoms): 690 s on 16 vCPUs (AMD EPYC).", "single points in four functionals, with PBE0's charges and bond orders, in the DFT code, 2 runs (40 atoms): 316 to 318 s each on 16 vCPUs (AMD EPYC).", "PBE0-D3(BJ) relaxations and vibrations, in the DFT code (13 atoms): 23 s on 4 vCPUs (AMD EPYC).", "single points in four functionals, with PBE0's charges and bond orders, in the DFT code, 2 runs (13 atoms): 56 to 88 s each on 4 vCPUs (AMD EPYC, Intel Xeon).", "PBE0-D3(BJ) single points of the two unrelaxed fragments, in the DFT code (40 atoms): 71 s on 16 vCPUs (AMD EPYC).", "ωB97M-V relaxation and vibrations, in the DFT code, 2 runs (40 to 53 atoms): 541 to 845 s each on 32 vCPUs (Intel Xeon).", "ωB97M-V relaxation and vibrations, in the DFT code (13 atoms): 211 s on 8 vCPUs (Intel Xeon)."]}